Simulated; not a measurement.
{"formula": "InAs", "space_group": "F-43m", "property": "point defect", "of": {"defect": "P on As's site"}, "method": {"name": "r²SCAN+rVV10 supercell at one k-point, searched from several starting structures in PBEsol, corrected for its size, and set against HSE06's band edges, with the energies of the states that are stable or nearly so from a larger supercell of 128 atoms", "program": "VASP 6.6.1, with our DFT code for the band edges and the permittivity, and pydefect 0.10.1 for the correction", "known_error": "This sort of defect wasn't checked systematically, but donors' levels deeper than 0.1 eV were 0.4 eV from measured ones on average, and anion vacancies' 0.6 eV; formation energies were 0.5 eV off for Schottky and Frenkel pairs, nearly all in halides, and a like calculation of neutral oxygen vacancies was 0.8 eV off; those tests had no larger supercell. This method failed a later check on impurities in Ge, which was that check's only host with a gap under 1 eV. It missed 7 of 21 measured levels, and we allowed at most a fifth. With each missed one put at a band edge, it was off by 24% of the gap on average, and a guess of mid-gap by 23%. That leaves out 9 more, which it hadn't settled or hadn't been run for."}, "notes": ["Charges from +2 to −2 were calculated, in a supercell of 54 atoms whose images lie 12.9 Å apart. There, at one mean-value k-point, away from Γ, VASP relaxed 16 defect structures with PBEsol, and then, with r²SCAN+rVV10, the best at each charge that the defect held. A relaxation stops, often at its first step in the second functional, once it is predicted to gain under 4 meV more in the first or 8 meV in the second, and that gain is counted. One that runs out of steps may have up to 50 meV left. The size correction (after Kumagai and Oba) uses a static permittivity of 14.9, from our DFT code's perturbation theory with r²SCAN. That functional gives this crystal a direct gap of only 0.15 eV, so the permittivity is a rough one, from a coarse k-mesh that avoids the points of high symmetry.", "An electron that might trap itself beside it wasn't sought. Only the nearest neighbours are listed, so longer bonds may be left out."], "caution": "Some of these results are doubtful; see the notes after them.", "values": {"host_band_gap_eV": 0.43, "stable_charges": [0], "transition_levels": [], "formation_energy_with_fermi_level_at_valence_band_top_eV": {"0": 0.04}, "formation_energy_with_fermi_level_in_mid_gap_eV": 0.04, "growth_for_these_energies": {"favours_the_defect": "most", "chemical_potentials_from_elements_at_0_K_eV": {"P": 0.0, "As": -0.01}, "in_equilibrium_with": ["solid InP from the Materials Project"]}}, "structure": {"cell": {"a": 6.082}, "sites": [["In", "4a", 0, 0, 0], ["As", "4c", 0.25, 0.25, 0.25]], "relaxed_in": "r²SCAN+rVV10", "starting_structure": "a measured one from the Crystallography Open Database"}, "ground_state": {"method": "r²SCAN+rVV10", "program": "our DFT code", "energy_above_hull_meV_per_atom": 0, "magnetic_order": "none"}, "notes_on_the_results": {"notes": ["Aligned by the mean electrostatic potential, HSE06's valence-band top lies 0.14 eV below r²SCAN+rVV10's, and its conduction-band bottom 0.16 eV above r²SCAN+rVV10's, whose gap is 0.13 eV with the supercell's settings. Unless it is said below, a deep level stays put while those edges move, so its depth changes by that edge's shift.", "With r²SCAN+rVV10, VASP also relaxed the states that are stable or nearly so in a larger supercell, of 128 atoms whose images lie 17.2 Å apart, and corrected them likewise. That changed their energies by 0.00 eV at 0. The results include those changes, while the structures and any other state's energy are the first cell's. Counting from the valence-band top, the first cell alone gave no level in the gap.", "The defect is neutral at every Fermi level, with no level in the gap.", "At a charge of 0, it has 4 In at 2.58 Å, where As had 4 In at 2.63 Å.", "With the Fermi level at the valence-band top, the formation energy is 1.92 eV at a charge of +2. By these runs that charge is never stable, and in a larger cell the defect may not keep it.", "The functionals r²SCAN+rVV10, HSE06 and DD-RSH-CAM agree that this defect stays neutral, with no donor or acceptor level. These results aren't independent: each hybrid starts from r²SCAN+rVV10's structures and spins and tries no other charge, and r²SCAN+rVV10 takes HSE06's band edges.", "The remaining notes are on the crystal's structure and ground state.", "In r²SCAN+rVV10, a gap as narrow as this crystal's is often half the real one, or less."]}, "run_times": {"this_property": ["Our DFT code, r²SCAN single point, 2 runs (2 atoms): 2 s (6×6×6 k-mesh) and 6 s (9×9×9 k-mesh) on 4 vCPUs (AMD EPYC 9R45).", "Our DFT code, r²SCAN single point with band energies, 4 runs (2 atoms, 7×7×7 k-mesh): from 3 s (bands at 2 k-points) to 5 s (bands at 4 k-points) on 4 vCPUs, summing to 16 s.", "Our DFT code, HSE06 single point with band energies, 2 runs (2 atoms, 7×7×7 k-mesh): 5 s (bands at 1 k-point) and 17 s (bands at 2 k-points) on 16 vCPUs (AMD EPYC).", "Our DFT code, r²SCAN DFPT permittivity and Born charges with their ground state (2 atoms, 5×5×5 k-mesh): 16 s on 4 vCPUs (Intel Xeon Platinum 8488C).", "Our DFT code, r²SCAN DFPT Γ-point phonons with their ground state (2 atoms, 5×5×5 k-mesh): 31 s on 4 vCPUs (Intel Xeon Platinum 8259CL).", "pydefect, finite-size charge corrections, 13 runs: 2 s each on 4 vCPUs (Intel Xeon), summing to 26 s.", "Its runs, timed or not, include those on the perfect crystal, and any on an element, but not those behind its hull of competing phases."]}}